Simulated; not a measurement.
{"formula": "Zr5AlPb3", "space_group": "P6_3/mcm", "property": "relaxed structure and formation energy", "method": {"name": "r²SCAN", "program": "dft", "known_error": "On alloys and other crystals with few anions or none in our tests, it missed measured formation enthalpies by 0.05 eV per atom and volumes by 1.5% on average. Its competing phases and elements may have used one too. Put on one zero, their energies agreed within 0.13 meV per atom in nine of ten, but about one magnetic run in fifty ended in another state."}, "notes": ["A learned potential took the relaxation's first steps, and DFT finished it. No distortion of lower symmetry was looked for, except any that an order of spins or orbitals brings, so the crystal may be unstable against one.", "The values with spin–orbit coupling rest on a further run, with no atom moved. All the others leave it out.", "The hull is built from a list of measured and predicted phases of these elements, in the same method. Most of those were relaxed by a learned potential and then loosely by DFT, which in a few left the potential's cell as it was.", "In our tests the cohesive energies of 22 transition metals missed by 0.4 eV per atom on average, and a compound carries its elements' errors in proportion.", "Without spin–orbit coupling, which lowers free atoms of Tl, Pb, Bi and Po, the cohesive energy is too high.", "The states at the Fermi level are averaged over about 0.1 eV.", "A label such as Zr1 counts that element's sites, in the structure's order.", "The formation energy is relative to ω-Zr (lower in r²SCAN than its usual form), fcc Al and fcc Pb.", "Our list of phases has no other structure of this formula, so none was compared.", "This is the lowest state found from eight collinear starts."], "structure": {"cell": {"a": 8.824, "c": 5.945}, "sites": [["Zr", "4d", "1/3", "2/3", 0], ["Zr", "6g", 0.2664, 0, 0.25], ["Al", "2b", 0, 0, 0], ["Pb", "6g", 0.6137, 0, 0.25]], "relaxed_in": "r²SCAN", "before_relaxation": {"source": "a calculated one from the Materials Project", "space_group": "P6_3/mcm", "cell": {"a": 8.822, "c": 5.956}, "sites": [["Zr", "4d", "1/3", "2/3", 0], ["Zr", "6g", 0.2662, 0, 0.25], ["Al", "2b", 0, 0, 0], ["Pb", "6g", 0.6135, 0, 0.25]]}}, "values": {"formation_energy_eV_per_atom": -0.453, "energy_above_hull_meV_per_atom": 0, "cohesive_energy_eV_per_atom": 4.95, "band_gap_eV": 0.0, "states_at_fermi_level_per_eV_per_atom": 0.63, "unenhanced_sommerfeld_coefficient_mJ_per_K2_per_mol_of_atoms": 1.49, "density_g_per_cm3": 9.15, "volume_Å3_per_atom": 22.27, "magnetic_order": "none", "formation_energy_with_spin_orbit_eV_per_atom": -0.462, "band_gap_with_spin_orbit_eV": 0.0, "states_at_fermi_level_with_spin_orbit_per_eV_per_atom": 0.63, "dimensions_of_bonding": 3, "is_polar": false, "nearest_neighbours_Å": {"Zr–Al": 2.78, "Zr–Zr": 2.97, "Zr–Pb": 3.02}, "neighbours": {"Zr1": "8 Zr (2 at 2.97 and 6 at 3.60 Å) and 6 Pb at 3.12 Å", "Zr2": "2 Al at 2.78 Å, 5 Pb (2 at 3.02, 1 at 3.06 and 2 at 3.16 Å) and 8 Zr (4 at 3.60 and 4 at 3.79 Å)", "Al": "6 Zr at 2.78 Å and 2 Al at 2.97 Å", "Pb": "9 Zr at 3.02 to 3.16 Å and 2 Pb at 3.59 Å"}, "shortest_distances_of_other_pairs_Å": {"Al–Pb": 3.72}, "lowest_mixture_of_other_formulas": [{"formula": "Zr5Pb4", "space_group": "P6_3/mcm", "share_of_atoms": 0.562, "formation_energy_eV_per_atom": -0.385, "structure_is_by_analogy": true}, {"formula": "Zr5AlPb2", "space_group": "I4/mcm", "share_of_atoms": 0.333, "formation_energy_eV_per_atom": -0.441, "structure_is_from": "our own calculations"}, {"formula": "ZrAl2", "space_group": "P6_3/mmc", "share_of_atoms": 0.104, "formation_energy_eV_per_atom": -0.607, "structure_is_from": "the Materials Project"}], "energy_above_that_mixture_meV_per_atom": -26}, "notes_on_the_results": {"notes": ["The relaxed crystal is itself among the listed phases, one from the Materials Project, and the Materials Project or the COD lists a sample in its space group."]}, "run_times": {"relaxation_and_ground_state": ["r²SCAN single point, 7 runs (18 atoms): from 17 s (96 k-points, light settings) to 1.7 min (96 k-points, spin-polarised, light settings) on 4 vCPUs (AMD EPYC), summing to 5.0 min.", "r²SCAN single point, 4 runs: from 12 s (18 atoms, 324 k-points) to 99 s (36 atoms, 48 k-points, spin-polarised, light settings) on 16 vCPUs (AMD EPYC), summing to 3.2 min.", "r²SCAN relaxation (18 atoms, 175 k-points, 4 steps): 20 s on 16 vCPUs (AMD EPYC).", "r²SCAN single point with band energies (18 atoms, 175 k-points, bands at 78 k-points): 22 s on 16 vCPUs (AMD EPYC).", "r²SCAN single point with density of states (18 atoms, 80 k-points, 640-point k-mesh for the density of states): 15 s on 16 vCPUs (AMD EPYC).", "r²SCAN+SOC single point with density of states (18 atoms, 80 k-points, 640-point k-mesh for the density of states): 40 s on 16 vCPUs (AMD EPYC).", "Together these used 97 vCPU-minutes."]}}